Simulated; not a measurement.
{"material": "amorphous Ti₀.₈Hf₀.₂O₂ on monolayer MoS₂", "family": "amorphous insulators on monolayer channels", "design": {"channel": "MoS2", "host": "Ti", "guest": "Hf", "share": 0.2, "nitrogen": 0}, "what": "one cell of amorphous Ti₀.₈Hf₀.₂O₂", "formula": "Hf7Ti28O70", "method": "Quenched from the melt with the learned potential PET-MAD, which also gave the vibrations, and relaxed with its cell in r²SCAN (our DFT code). The gap with vibrations is from one snapshot, so its difference from the gap at rest is noisy. A gap is at Γ. It passes over one filled level for every 20 anions, and up to as many empty ones that are spread over fewer than ten atoms. The number of empty levels that are passed over is 2 in r²SCAN, 1 in HSE06, and in dielectric-dependent PBE0 1 at rest and 1 in the snapshot. So those four gaps may not all end on the same level. With 1 empty level passed over in each, and the same filled ones, the gaps would be 3.41, 4.61, 5.19 and 4.95 eV. Our DFT code is version 0.2.0, and VASP is version 6.6.1, in our patched build r10. PET-MAD gives forces in two ways, as the gradient of its energy and by a quicker direct prediction, which needn't agree with it. This cell was quenched with the gradient, and the glasses in the method's own check against measurements with the direct forces. The optical permittivity is from r²SCAN in VASP.", "check_against_measurements": {"summary": "This method failed its check, against 20 barriers for holes by photoemission on MoS₂ and WS₂ of one or more layers. A change of insulator was 1.31 eV off (root mean square), where 0.5 was allowed and predicting no change gives 1.28. The values were 1.0 eV off, and the worst, one each of TiO₂ and ZnO, 2.5 eV. Three changes of channel on silica were 0.95 eV off, against 0.57. Six conduction edges by internal photoemission were from 0.4 eV too low to 1.4 eV too high. These figures are from before hydrogen was tethered to the anions in the melt. The channel's gap, which the barrier for electrons subtracts, is unchecked, as are the density, the permittivity and the bonds.", "properties": {}}, "caveats": ["By our own rule, a cell is partly crystallised if its cations' strongest Bragg peak is over half a perfect crystal's. Glassy ones have 0.15 to 0.4 of it, and some lie between.", "The hybrid's gaps of these glasses can miss those of real films by about 2 eV either way. Silica's is 9.9 eV against a measured 8.9 (Afanas'ev and Stesmans, 2000)."], "quench_ps": 14.1, "partly_crystallised": false, "density_g_cm3": 4.193, "optical_permittivity_zz": 4.342, "gap_ev": {"r2scan": 3.455, "hse06": 4.609, "dielectric_dependent_pbe0": 5.19, "dielectric_dependent_pbe0_with_vibrations": 4.953}, "cations": {"Hf": {"anions_around": 6.286, "median_bond_angstrom": 2.118}, "Ti": {"anions_around": 5.214, "median_bond_angstrom": 1.92}}, "largest_force_left_ev_angstrom": 0.208, "structure_from_learned_potential": {"lattice_angstrom": [[11.363, 0.0, 0.0], [0.0, 11.363, 0.0], [0.0, 0.0, 11.363]], "sites_fractional": [["O", 0.3912, 0.267, 0.026], ["Ti", 0.5298, 0.3811, 0.3929], ["Ti", 0.8741, 0.8886, 0.1701], ["O", 0.4053, 0.4963, 0.0349], ["Hf", 0.1606, 0.6673, 0.2927], ["O", 0.1279, 0.4672, 0.9581], ["O", 0.3523, 0.0733, 0.1225], ["Hf", 0.3011, 0.8672, 0.4776], ["O", 0.3068, 0.8648, 0.8166], ["O", 0.2677, 0.7343, 0.6067], ["Ti", 0.04, 0.1099, 0.0677], ["O", 0.552, 0.8852, 0.2066], ["O", 0.6786, 0.5845, 0.0757], ["Ti", 0.6116, 0.2426, 0.68], ["O", 0.2557, 0.3252, 0.8075], ["O", 0.3433, 0.6864, 0.2399], ["O", 0.2272, 0.0615, 0.4358], ["O", 0.4121, 0.1411, 0.3284], ["O", 0.2518, 0.2055, 0.601], ["Ti", 0.2953, 0.1335, 0.9821], ["O", 0.241, 0.5537, 0.4235], ["O", 0.1639, 0.2412, 0.0172], ["Ti", 0.0179, 0.1977, 0.3248], ["O", 0.5012, 0.3569, 0.2322], ["O", 0.5267, 0.5341, 0.3938], ["O", 0.6121, 0.5273, 0.8603], ["O", 0.716, 0.2769, 0.8011], ["Ti", 0.2783, 0.0575, 0.2707], ["O", 0.4356, 0.6525, 0.8486], ["O", 0.498, 0.7288, 0.0444], ["O", 0.2051, 0.5006, 0.207], ["Ti", 0.0475, 0.5769, 0.8651], ["Ti", 0.4066, 0.8039, 0.1727], ["Ti", 0.569, 0.6708, 0.4701], ["O", 0.0361, 0.858, 0.7553], ["O", 0.2235, 0.956, 0.6361], ["O", 0.7277, 0.1664, 0.5896], ["O", 0.1195, 0.098, 0.2281], ["Ti", 0.2294, 0.4012, 0.3372], ["O", 0.7503, 0.8379, 0.0453], ["Ti", 0.5093, 0.5427, 0.7408], ["O", 0.3729, 0.3353, 0.445], ["O", 0.1185, 0.6253, 0.7175], ["O", 0.5776, 0.0821, 0.7498], ["O", 0.0046, 0.6158, 0.3528], ["O", 0.9141, 0.6249, 0.937], ["Ti", 0.1195, 0.0911, 0.5919], ["Hf", 0.4074, 0.9987, 0.714], ["O", 0.7102, 0.7029, 0.4064], ["O", 0.7704, 0.0152, 0.1885], ["Ti", 0.2224, 0.5723, 0.5864], ["Ti", 0.3448, 0.3317, 0.6788], ["O", 0.9379, 0.1935, 0.168], ["O", 0.9157, 0.8878, 0.3213], ["Ti", 0.1493, 0.8462, 0.0203], ["Ti", 0.7981, 0.6796, 0.0482], ["O", 0.1394, 0.4249, 0.5746], ["Ti", 0.6516, 0.9677, 0.8287], ["O", 0.9855, 0.9521, 0.0696], ["O", 0.9566, 0.1936, 0.9356], ["Ti", 0.4353, 0.8068, 0.9052], ["Ti", 0.7644, 0.2736, 0.4822], ["O", 0.1615, 0.7954, 0.4069], ["O", 0.3484, 0.5034, 0.6543], ["O", 0.3139, 0.8431, 0.0387], ["Ti", 0.5336, 0.5771, 0.9931], ["Ti", 0.1785, 0.7901, 0.741], ["O", 0.4519, 0.7751, 0.4575], ["O", 0.7269, 0.0669, 0.9434], ["Hf", 0.2658, 0.4031, 0.0694], ["O", 0.984, 0.0078, 0.5836], ["O", 0.6189, 0.3477, 0.5393], ["Ti", 0.3666, 0.1542, 0.4897], ["Hf", 0.0854, 0.3037, 0.8598], ["O", 0.7765, 0.9122, 0.7479], ["Hf", 0.7547, 0.1954, 0.2105], ["Ti", 0.4511, 0.2217, 0.1741], ["Ti", 0.9117, 0.8873, 0.6603], ["O", 0.5421, 0.936, 0.9655], ["O", 0.8775, 0.373, 0.5406], ["O", 0.1162, 0.7699, 0.1488], ["O", 0.3235, 0.9096, 0.2885], ["Ti", 0.0161, 0.3349, 0.606], ["O", 0.8581, 0.1857, 0.3672], ["O", 0.0569, 0.2058, 0.7114], ["Ti", 0.787, 0.2131, 0.9269], ["O", 0.1366, 0.7284, 0.9077], ["O", 0.9005, 0.7696, 0.5594], ["O", 0.5203, 0.8682, 0.7669], ["O", 0.4239, 0.0032, 0.5356], ["Hf", 0.8821, 0.7296, 0.3897], ["O", 0.0469, 0.2052, 0.4916], ["O", 0.6768, 0.2966, 0.3377], ["O", 0.2848, 0.2986, 0.2222], ["O", 0.0804, 0.342, 0.325], ["O", 0.7527, 0.287, 0.0602], ["O", 0.3485, 0.1012, 0.8409], ["O", 0.4528, 0.1989, 0.628], ["Ti", 0.6287, 0.9663, 0.1026], ["O", 0.5796, 0.6201, 0.6242], ["O", 0.4961, 0.3715, 0.7392], ["O", 0.1664, 0.0218, 0.989], ["O", 0.8663, 0.7169, 0.1868], ["O", 0.5889, 0.1315, 0.1524], ["O", 0.9999, 0.4282, 0.7719]]}, "structure_after_r2scan": {"lattice_angstrom": [[11.31, 0.113, 0.334], [0.113, 11.34, -0.351], [0.334, -0.351, 11.477]], "sites_fractional": [["O", 0.398, 0.2565, 0.0179], ["Ti", 0.5028, 0.3669, 0.3961], ["Ti", 0.867, 0.8895, 0.1735], ["O", 0.405, 0.4928, 0.0145], ["Hf", 0.1624, 0.6676, 0.288], ["O", 0.1126, 0.468, 0.9711], ["O", 0.3542, 0.0695, 0.1219], ["Hf", 0.2987, 0.8667, 0.4701], ["O", 0.3035, 0.8557, 0.8116], ["O", 0.2658, 0.7281, 0.6006], ["Ti", 0.0375, 0.1074, 0.0753], ["O", 0.5476, 0.8886, 0.1938], ["O", 0.6716, 0.58, 0.0511], ["Ti", 0.62, 0.2536, 0.7061], ["O", 0.2477, 0.3388, 0.828], ["O", 0.3495, 0.6841, 0.2336], ["O", 0.2322, 0.0538, 0.4414], ["O", 0.408, 0.1413, 0.3206], ["O", 0.2913, 0.1862, 0.6255], ["Ti", 0.2931, 0.1273, 0.9885], ["O", 0.2201, 0.5536, 0.4256], ["O", 0.1593, 0.2367, 0.0181], ["Ti", 0.0137, 0.2051, 0.3366], ["O", 0.5006, 0.3528, 0.2366], ["O", 0.5104, 0.5201, 0.426], ["O", 0.6198, 0.5085, 0.8332], ["O", 0.7207, 0.2733, 0.8228], ["Ti", 0.2768, 0.0552, 0.273], ["O", 0.4526, 0.6502, 0.8327], ["O", 0.5042, 0.7284, 0.0264], ["O", 0.2086, 0.5021, 0.199], ["Ti", 0.0496, 0.5735, 0.8719], ["Ti", 0.4095, 0.7981, 0.1613], ["Ti", 0.5653, 0.6665, 0.4694], ["O", 0.0289, 0.8446, 0.7435], ["O", 0.2263, 0.9522, 0.6351], ["O", 0.7307, 0.1877, 0.5922], ["O", 0.1196, 0.1002, 0.2352], ["Ti", 0.2224, 0.4018, 0.3282], ["O", 0.7525, 0.8417, 0.044], ["Ti", 0.5427, 0.5178, 0.7025], ["O", 0.3345, 0.3418, 0.4215], ["O", 0.1307, 0.6136, 0.7215], ["O", 0.5572, 0.0981, 0.7424], ["O", 0.001, 0.6188, 0.3346], ["O", 0.9092, 0.6267, 0.9342], ["Ti", 0.1278, 0.0892, 0.5886], ["Hf", 0.39, 0.9899, 0.711], ["O", 0.7047, 0.6853, 0.3924], ["O", 0.7641, 0.0196, 0.1953], ["Ti", 0.2383, 0.5645, 0.5851], ["Ti", 0.3279, 0.3385, 0.6899], ["O", 0.934, 0.1902, 0.1822], ["O", 0.9045, 0.8901, 0.3215], ["Ti", 0.1493, 0.8428, 0.0275], ["Ti", 0.7882, 0.6804, 0.0454], ["O", 0.1731, 0.4065, 0.605], ["Ti", 0.6362, 0.984, 0.818], ["O", 0.9842, 0.9503, 0.0757], ["O", 0.9544, 0.1842, 0.9465], ["Ti", 0.439, 0.8013, 0.8939], ["Ti", 0.7623, 0.308, 0.5069], ["O", 0.1601, 0.7961, 0.4102], ["O", 0.3725, 0.4991, 0.6449], ["O", 0.3149, 0.8327, 0.0331], ["Ti", 0.5318, 0.5719, 0.9645], ["Ti", 0.1753, 0.78, 0.7411], ["O", 0.452, 0.7751, 0.4524], ["O", 0.717, 0.0668, 0.9468], ["Hf", 0.2664, 0.4005, 0.0572], ["O", 0.9955, 0.007, 0.5845], ["O", 0.6508, 0.3983, 0.614], ["Ti", 0.3907, 0.148, 0.4861], ["Hf", 0.076, 0.3008, 0.8719], ["O", 0.771, 0.9326, 0.7386], ["Hf", 0.7494, 0.1996, 0.2321], ["Ti", 0.4467, 0.2202, 0.1665], ["Ti", 0.9112, 0.89, 0.653], ["O", 0.5439, 0.9355, 0.9582], ["O", 0.8986, 0.3831, 0.5538], ["O", 0.1156, 0.7706, 0.1546], ["O", 0.3227, 0.9063, 0.2836], ["Ti", 0.0298, 0.3376, 0.62], ["O", 0.8555, 0.2047, 0.3834], ["O", 0.0668, 0.2065, 0.7161], ["Ti", 0.7849, 0.2077, 0.9455], ["O", 0.13, 0.7284, 0.9085], ["O", 0.8882, 0.7763, 0.5478], ["O", 0.5184, 0.8764, 0.7583], ["O", 0.4356, 0.0054, 0.5367], ["Hf", 0.8731, 0.7296, 0.3777], ["O", 0.0648, 0.2079, 0.4979], ["O", 0.669, 0.3092, 0.3689], ["O", 0.2815, 0.2985, 0.2037], ["O", 0.0698, 0.3488, 0.3316], ["O", 0.7534, 0.2833, 0.0837], ["O", 0.3323, 0.0981, 0.8405], ["O", 0.4997, 0.2517, 0.5252], ["Ti", 0.6294, 0.9699, 0.0951], ["O", 0.59, 0.6401, 0.6223], ["O", 0.4748, 0.3393, 0.7483], ["O", 0.1694, 0.0134, 0.0004], ["O", 0.8522, 0.7173, 0.1839], ["O", 0.5898, 0.1341, 0.1569], ["O", 0.0, 0.4248, 0.7821]]}, "run_times": ["r²SCAN and HSE06 on the channel in our DFT code, 2 runs (3 to 12 atoms): 8 to 30 s each on 16 vCPUs (AMD EPYC, Intel Xeon).", "melt and quench of the film with PET-MAD, 16 runs (132 atoms): 1,575 to 3,360 s each on 4 vCPUs (AMD EPYC).", "relaxation of the sheet on the film with PET-MAD and D3, 16 runs (168 atoms): 433 to 799 s each on 4 vCPUs (AMD EPYC).", "r²SCAN+rVV10 relaxation of the stack in our DFT code, 16 runs (168 atoms): 80 to 182 s each on 16 vCPUs (AMD EPYC, Intel Xeon).", "melt, quench and vibrations of the glass with PET-MAD, on its energy's gradient, 6 runs (105 atoms): 3,963 to 4,126 s each on 4 vCPUs (AMD EPYC).", "r²SCAN relaxation of the glass in our DFT code, 6 runs (105 atoms): 159 to 551 s each on 16 vCPUs (AMD EPYC, Intel Xeon).", "levels of the glass in our DFT code, once with HSE06 and twice with dielectric-dependent PBE0, 6 runs (105 atoms): 315 to 553 s each on 16 vCPUs (AMD EPYC, Intel Xeon)."]}